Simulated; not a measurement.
{"formula": "Y5Si3", "space_group": "P6_3/mcm", "property": "relaxed structure and ground state", "method": {"name": "PBE+D3", "program": "dft", "in_general": "The crystal is relaxed with density functional theory in a plane-wave PAW code, using PBE+D3, with spin. That is PBE, a GGA functional, with the D3(BJ) correction for dispersion forces. DFT starts from a learned potential's guess (PET-MAD or PET-OMat) where that lies near the starting structure, and from the starting structure too where the guess goes far. A few collinear magnetic orders are tried wherever a moment survives, and the relaxation keeps the starting symmetry unless such an order lowers it. All this is at 0 K, for perfectly ordered crystals, without zero-point energy, spin–orbit coupling or a Hubbard U."}, "values": {"volume_Å3_per_atom": 23.83, "density_g_per_cm3": 4.61, "formation_energy_eV_per_atom": -0.777, "band_gap_eV": 0.0, "magnetic_order": "none"}, "structure": {"cell": {"a": 8.373, "c": 6.28}, "sites": [["Y", "4d", "1/3", "2/3", 0], ["Y", "6g", 0.243, 0, 0.25], ["Si", "6g", 0.6053, 0, 0.25]], "relaxed_in": "PBE+D3", "starting_structure": "a calculated one from the Materials Project", "before_relaxation": {"space_group": "P6_3/mcm", "cell": {"a": 8.453, "c": 6.401}, "sites": [["Y", "4d", "1/3", "2/3", 0], ["Y", "6g", 0.2434, 0, 0.25], ["Si", "6g", 0.6061, 0, 0.25]]}}, "notes_on_the_results": {"notes": ["Relaxed Y₅Si₃: space group P6_3/mcm, 16 atoms in the primitive cell, 23.83 Å³ per atom, 4.61 g/cm³", "Neighbours: Y1 has 6 Si at 3.01 Å and 8 Y (2 at 3.14 and 6 at 3.60 Å). Y2 has 5 Si (2 at 2.89, 1 at 3.03 and 2 at 3.39 Å) and 10 Y (2 at 3.52, 4 at 3.60 and 4 at 3.74 Å). Si has 9 Y at 2.89 to 3.39 Å. The shortest Si–Si distance is 3.60 Å.", "Formation energy: −0.777 eV per atom, from hcp Y (space group P6_3/mmc) and Si (space group Fd-3m).", "Magnetism: no moments. No lower state came from starting with parallel or opposed spins.", "Band gap (PBE+D3): none, so it is a metal. The density of states at the Fermi level, averaged over about 0.1 eV, is 0.56 per eV per atom."]}, "run_times": {"this_calculation": ["PBE+D3 single point, 9 runs (16 atoms): from 9 s (150 k-points, light settings) to 34 s (150 k-points, spin-polarised, light settings) on 4 vCPUs, summing to 2.8 min.", "PBE+D3 single point, 2 runs (spin-polarised, light settings): 22 s (16 atoms, 150 k-points) and 35 s (32 atoms, 75 k-points) on 16 vCPUs (AMD EPYC).", "PBE+D3 relaxation (16 atoms, 150 k-points, 5 steps): 12 s on 16 vCPUs (AMD EPYC).", "PBE+D3 single point with band energies (16 atoms, 175 k-points, bands at 78 k-points): 7 s on 16 vCPUs (AMD EPYC).", "s-dftd3, D3 dispersion energies at several volumes (16 atoms): 2 s on 4 vCPUs (AMD EPYC).", "Together these used 32 vCPU-minutes."]}}